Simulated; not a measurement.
{"formula": "CaBi2RuO8", "space_group": "P2/m", "property": "orbital make-up of the electronic states", "method": {"name": "r²SCAN, with Löwdin's projections of the states", "program": "our DFT code", "known_error": "In our tests on 61 crystals, our DFT code and VASP agreed within 0.05 eV on a centre and 1 point on a share nine times in ten, but another choice of orbitals often changes a share by 10 to 60% of itself, and typically moves a centre by 0.1 eV, or by 0.3 for an early metal's d and 0.7 for a metal's p."}, "notes": ["Our DFT code projects the states on free atoms' orbitals, made orthogonal by Löwdin's method, and our own script averages over energy, so counts and shares are approximate.", "A shell's centre is the mean energy of the middle 80% of its filled states, over all its element's atoms, and its marks are the means around their 10% and 90% points. Its count includes its share of the bonds, so a formally empty shell has one too.", "What a shell has below the lowest energy that is counted, as in the 2s bands of N, O and F, is left out, so its count can be short.", "Energies are from the Fermi level, and states are counted down to −12 eV, or −17 for Bi 6s. A shell may have gaps between its marks, so its centre is a mean and needn't be a level. Weight in a distant band can pull a mark far out, and the centre too.", "Densities of states are of both spins, and are converged to about 5%, except beside narrow peaks and in dips. Those at the Fermi level are averaged over about 0.1 eV, so beside a steep edge they take in its tail.", "The rest of the states lies in shells that aren't named, such as most elements' outer s, or in no orbital, as between the atoms. Most metals' empty p shells aren't projected on, so their neighbours' counts and shares take in part of that weight.", "The empty d shell of Ca is projected on for the shares, and not for the counts.", "The d shell of Ca is wide enough to take in part of the neighbours' states, so its weight at the Fermi level can be too high.", "These states are calculated without spin–orbit coupling, which would split Bi 6p.", "The remaining notes are on the crystal's structure and ground state.", "Without a U, r²SCAN can turn an insulating oxide or halide with moments into a metal.", "The magnetic orders were compared without spin–orbit coupling, which is strong on Ru, and can change which is lowest.", "r²SCAN can give a metal moments that are too large, or that the real one lacks, and can choose the wrong order."], "structure": {"cell": {"a": 4.887, "b": 6.739, "c": 4.892, "beta": 91.77}, "sites": [["Ca", "1a", 0, 0, 0], ["Bi", "2l", 0.5, 0.2537, 0.5], ["Ru", "1b", 0, 0.5, 0], ["O", "2m", 0.3157, 0, 0.6806], ["O", "2n", 0.2836, 0.5, 0.7112], ["O", "4o", 0.1905, 0.2832, 0.1867]], "relaxed_in": "r²SCAN", "starting_structure": "a calculated one from the Alexandria database"}, "values": {"filled_shells": {"Bi 6s": {"electrons_per_atom": 1.2, "centre_eV": -9.89, "lower_mark_eV": -11.0, "upper_mark_eV": -3.5}, "Bi 6p": {"electrons_per_atom": 1.1, "centre_eV": -5.24, "lower_mark_eV": -6.8, "upper_mark_eV": -3.0}, "Ru 4d": {"electrons_per_atom": 5.6, "centre_eV": -4.37, "lower_mark_eV": -6.7, "upper_mark_eV": -0.8}, "O 2p": {"electrons_per_atom": 4.9, "centre_eV": -3.51, "lower_mark_eV": -6.5, "upper_mark_eV": -1.7}}, "states_at_the_fermi_level_per_eV_per_atom": 0.031, "mean_states_per_eV_per_atom_in_ranges_from_the_fermi_level": {"−1.5 to 0 eV": 0.23, "−0.3 to 0 eV": 0.05, "0 to 0.3 eV": 0.24, "0 to 1.5 eV": 0.32}, "shares_at_the_fermi_level_percent": {"O 2p": 54, "Ru 4d": 19, "Bi 6s": 19, "Ca 3d": 1, "Bi 6p": 1, "the rest": 6}, "states_at_the_fermi_level_per_eV_per_atom_of_its_element": {"Ca 3d": 0.005, "Bi 6s": 0.034, "Bi 6p": 0.002, "Ru 4d": 0.072, "O 2p": 0.025}}, "ground_state": {"method": "r²SCAN", "program": "our DFT code", "energy_above_hull_meV_per_atom": 94, "magnetic_order": "antiferromagnetic"}, "notes_on_the_results": {"notes": ["Within 1.5 eV of the Fermi level the density of states, per eV and atom and averaged over about 0.1 eV, is highest (0.54) at +0.95 eV. It stays above half of that from +0.68 to +1.48 eV. Within 1.5 eV of the Fermi level it is lowest (0.022) at −0.05 eV.", "The remaining notes are on the crystal's structure and ground state.", "The crystal's structure is within 0.1 Å of space group Cmmm."]}, "run_times": {"this_property": ["Our DFT code, r²SCAN single point with density of states, 2 runs (24 atoms, 96 k-points, 1,134-point k-mesh for the density of states, spin-polarised): 84 to 89 s each on 16 vCPUs (AMD EPYC).", "Of these, the runs added for the analysis of the shells (methods run: r²SCAN) used 22 vCPU-minutes.", "Of these, the runs added for the analysis of the Fermi level (methods run: r²SCAN) used 24 vCPU-minutes.", "A calculation may also rest on runs that weren't added for it."]}}